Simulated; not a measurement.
{"formula": "Sr2Pt6GeAs", "space_group": "C2/m", "property": "Bader charges", "method": {"name": "r²SCAN, with Bader's analysis of the density", "program": "our DFT code", "known_error": "In our tests on over 100 crystals, our DFT code's and VASP's mean charges of an element differed by 0.01 e in the median, and by about 0.3 e at most, in perchlorates, where our DFT code's match a calculation with all the electrons."}, "notes": ["Sites are numbered by element in the order of the structure's list, and are given only where an element's atoms differ by 0.05 e or more.", "A Bader charge is not an oxidation state: in a salt it's usually smaller, and in an alloy it also counts how the atoms share the space.", "Our own script averages the atoms' charges, and gives any maximum of the density on a bond between two like atoms of a non-metal or metalloid to those atoms.", "Electrons between the atoms, as in an electride, count as an atom's unless the density has a maximum there.", "The values leave out spin–orbit coupling."], "structure": {"cell": {"a": 12.235, "b": 5.598, "c": 8.181, "beta": 131.55}, "sites": [["Sr", "4i", 0.2538, 0, 0.8013], ["Pt", "4i", 0.2487, 0, 0.3678], ["Pt", "8j", 0.0247, 0.2473, 0.2772], ["Ge", "2a", 0, 0, 0], ["As", "2d", 0, 0.5, 0.5]], "relaxed_in": "r²SCAN", "starting_structure": "a calculated one from the Alexandria database"}, "values": {"mean_charges_e": {"Sr": 1.49, "Pt": -0.61, "Ge": 0.54, "As": 0.15}, "charges_of_unlike_sites_e": {"Pt1": -0.53, "Pt2": -0.65}, "mean_basin_volumes_Å3": {"Sr": 18.7, "Pt": 23.5, "Ge": 14.7, "As": 16.6}}, "ground_state": {"method": "r²SCAN", "program": "our DFT code", "energy_above_hull_meV_per_atom": 86, "magnetic_order": "none"}, "run_times": {"this_property": ["Our DFT code, r²SCAN single point with Bader charges (10 atoms, 486 k-points): 16 s on 16 vCPUs (AMD EPYC)."]}}